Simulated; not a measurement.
{"series": "Capture at the (0/-1) level of Sn_Ga in zinc-blende GaAs, alone and with a neighbouring defect", "what_changes": "the neighbour", "about": "These values are gathered from the members' own records, and the series may have further members that aren't given here. A pair of members is compared in the methods that have both. The methods disagree on it if two put it in opposite orders, each by more than any stated margin, and it's otherwise too close to tell if one is within that margin. Signs are counted likewise. A percentage is null where the mean size is within the margin. Agreement between methods doesn't show that they're right.", "quantities": [{"quantity": "the level above the valence band, in eV", "methods_and_checks": ["DFT, in supercells of 120 to 224 sites, with the screened hybrid HSE06, r²SCAN with 1/ε∞ of exact exchange (DD-r²SCAN), the middle-range hybrid HISS and plain r²SCAN. Each has its own band edges and its own curves, along the line between the two charges' minima. A small v is a vacancy. HSE06's levels passed their lab check, missing 55 measured ones, mostly in Si, Ge and GaN, by 0.13 eV on average (10% of the gap), while HISS's and r²SCAN's failed it. HSE06's differences within a host missed by 0.14 eV, nearly their own mean size, its only three in oxides were about 0.4 eV too shallow, and no gate oxide or silicon nitride was checked."], "members": [{"member": "Sn_Ga–v_As", "note": "Its own record has further notes."}, {"member": "Sn_Ga–v_Ga", "note": "Its own record has further notes.", "HSE06": 0.3}, {"member": "N_As–Sn_Ga", "HSE06": 1.12, "DD-r²SCAN": 1.11, "HISS": 1.23, "r²SCAN": 0.92}, {"member": "Cu_Ga–Sn_Ga", "r²SCAN": 0.24}, {"member": "Ga_As–Sn_Ga", "note": "Its own record has further notes. The search for starts, in HSE06 or r²SCAN, met a state well under its own lowest Ga_As–Sn_Ga(0), at this charge or another, in which the host had rearranged further or another defect had formed. That state wasn't taken as a start. The search for starts, in HSE06 or r²SCAN, met a state well under its own lowest Ga_As–Sn_Ga(-1), at this charge or another, in which the host had rearranged further or another defect had formed. That state wasn't taken as a start.", "HSE06": 0.44, "DD-r²SCAN": 0.44, "HISS": 0.55}]}, {"quantity": "the mean of the two charges' relaxation energies, in eV", "methods_and_checks": ["DFT, in supercells of 120 to 224 sites, with the screened hybrid HSE06, r²SCAN with 1/ε∞ of exact exchange (DD-r²SCAN), the middle-range hybrid HISS and plain r²SCAN. Each has its own band edges and its own curves, along the line between the two charges' minima. A small v is a vacancy. These missed their lab check: 20 in HSE06, mostly in GaN, were too large by 0.17 eV on average (53% of their mean), as an offset and not a factor, though changes within a host were good to 28%."], "members": [{"member": "Sn_Ga–v_As", "note": "Its own record has further notes."}, {"member": "Sn_Ga–v_Ga", "note": "Its own record has further notes."}, {"member": "N_As–Sn_Ga", "note": "r²SCAN's rests on an extended curve."}, {"member": "Cu_Ga–Sn_Ga"}, {"member": "Ga_As–Sn_Ga", "note": "Its own record has further notes."}]}, {"quantity": "the classical barrier to capturing an electron, in eV, where the level is in the gap and the curves give one under 2.5", "methods_and_checks": ["DFT, in supercells of 120 to 224 sites, with the screened hybrid HSE06, r²SCAN with 1/ε∞ of exact exchange (DD-r²SCAN), the middle-range hybrid HISS and plain r²SCAN. Each has its own band edges and its own curves, along the line between the two charges' minima. A small v is a vacancy. These missed their lab check: half of 16 in HSE06 were 0.12 to 2.3 eV where the measured activation energy is under 0.09, so a high one doesn't show that the real capture is slow."], "members": [{"member": "Sn_Ga–v_As", "note": "Its own record has further notes.", "HSE06": 0.02, "DD-r²SCAN": 0.02, "HISS": 0.01, "r²SCAN": 0.04}, {"member": "Sn_Ga–v_Ga", "note": "Its own record has further notes. HSE06's, DD-r²SCAN's and r²SCAN's rest on an extended curve."}, {"member": "N_As–Sn_Ga", "note": "HISS's rests on an extended curve.", "HSE06": 0.0, "DD-r²SCAN": 0.0, "HISS": 0.01, "r²SCAN": 0.05}, {"member": "Cu_Ga–Sn_Ga"}, {"member": "Ga_As–Sn_Ga", "note": "Its own record has further notes."}]}, {"quantity": "the classical barrier to capturing a hole, in eV, where the level is in the gap and the curves give one under 2.5", "methods_and_checks": ["DFT, in supercells of 120 to 224 sites, with the screened hybrid HSE06, r²SCAN with 1/ε∞ of exact exchange (DD-r²SCAN), the middle-range hybrid HISS and plain r²SCAN. Each has its own band edges and its own curves, along the line between the two charges' minima. A small v is a vacancy. These missed their lab check: half of 16 in HSE06 were 0.12 to 2.3 eV where the measured activation energy is under 0.09, so a high one doesn't show that the real capture is slow."], "members": [{"member": "Sn_Ga–v_As", "note": "Its own record has further notes. HSE06's is not found, as the level stops moving."}, {"member": "Sn_Ga–v_Ga", "note": "Its own record has further notes. HSE06's, DD-r²SCAN's and r²SCAN's rest on an extended curve."}, {"member": "N_As–Sn_Ga", "note": "HSE06's, DD-r²SCAN's, HISS's and r²SCAN's rest on an extended curve."}, {"member": "Cu_Ga–Sn_Ga", "note": "HSE06's, DD-r²SCAN's, HISS's and r²SCAN's rest on an extended curve."}, {"member": "Ga_As–Sn_Ga", "note": "Its own record has further notes. HSE06's, DD-r²SCAN's, HISS's and r²SCAN's rest on an extended curve."}]}]}